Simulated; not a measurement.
{"formula": "La2SiO5", "space_group": "P2_1/c", "property": "point defect", "of": {"defect": "C on O's site", "site": ["O", "4e", 0.2916, 0.0725, 0.3674]}, "method": {"name": "HSE06 supercell at one k-point, with the atoms held where r²SCAN left them after a search in PBEsol, and corrected for its size", "program": "VASP 6.6.1, with our DFT code for the band gap and the permittivities, and pydefect 0.10.1 for the correction", "known_error": "Only two deep acceptors' levels were checked, which were 0.06 and 0.13 eV deeper than measured."}, "notes": ["The remaining notes are on the crystal's structure and ground state.", "The gap in r²SCAN is typically 20 to 30% too narrow, by our tests."], "caution": "Some of these results are doubtful; see the notes after them.", "values": {"host_band_gap_eV": 6.24, "stable_charges": null, "transition_levels": [{"charges": "+4/+3", "above_valence_band_eV": 2.66, "below_conduction_band_eV": 3.57}, {"charges": "+3/+2", "above_valence_band_eV": 3.06, "below_conduction_band_eV": 3.17}, {"charges": "+2/-1", "above_valence_band_eV": null, "below_conduction_band_eV": null}, {"charges": "-1/-2", "above_valence_band_eV": 3.75, "below_conduction_band_eV": 2.48}]}, "structure": {"cell": {"a": 9.307, "b": 7.591, "c": 7.023, "beta": 108.86}, "sites": [["La", "4e", 0.0106, 0.125, 0.233], ["La", "4e", 0.3895, 0.1566, 0.0947], ["Si", "4e", 0.299, 0.5755, 0.0421], ["O", "4e", 0.112, 0.1269, 0.9531], ["O", "4e", 0.1207, 0.6313, 0.9944], ["O", "4e", 0.2916, 0.0725, 0.3674], ["O", "4e", 0.3656, 0.0372, 0.7515], ["O", "4e", 0.4087, 0.7412, 0.0529]], "relaxed_in": "r²SCAN", "starting_structure": "a calculated one from the Materials Project"}, "ground_state": {"method": "r²SCAN", "program": "our DFT code", "energy_above_hull_meV_per_atom": 0, "magnetic_order": "none"}, "notes_on_the_results": {"notes": ["Charges from +4 to −2 were calculated, in a supercell of 64 atoms whose images lie 9.7 Å apart. There, at one mean-value k-point, away from Γ, VASP relaxed 22 defect structures with PBEsol, and then, with r²SCAN, the best at each charge that the defect held. A relaxation stops, often at its first step in the second functional, once it is predicted to gain under 4 meV more in the first or 8 meV in the second, and that gain is counted. One that runs out of steps may have up to 50 meV left. The size correction (after Kumagai and Oba) uses a static permittivity of 13.3 to 15.9 by axis. Of three sites it is on the one that is lowest at a charge of −2, by 0.11 and 0.77 eV in PBEsol. Its other charges were started only there, and on another site its levels may differ. Of the five sites that O has, only three were calculated.", "VASP then ran HSE06 on seven of the defect's structures and on the perfect cell, with the atoms held. Those are the states that were stable in r²SCAN or might become so, and the hybrid hasn't tested any other charge. The valence-band top is the perfect cell's highest level, moved by r²SCAN's step from its k-point to the true top, and the gap of 6.2 eV is HSE06's by our DFT code.", "The study in r²SCAN has these doubts. The closed shell at a charge of 0 came out unstable beside a stable open one, from whose structure it wasn't started. So a lower form or spin of it may have been missed, and its energy and levels aren't settled. That charge may be the lowest in mid-gap, so the energy there isn't settled. The hybrid ran only on its structures, so a level beside a charge of 0 isn't settled here either.", "As the Fermi level rises through the gap, the defect's charge seems to go from +4 to +3, then +2, then −1, then −2. (+4/+3) lies 2.66 eV above the valence-band top and 3.57 eV below the conduction-band bottom. (+3/+2) lies 3.06 eV above the valence-band top and 3.17 eV below the conduction-band bottom. (+2/−1) isn't settled, and came out 3.17 eV above the valence-band top and 3.06 eV below the conduction-band bottom. It takes more than one electron at once (negative U), and there the charge +1 lies 0.24 eV higher and 0 lies 0.10 eV higher. (−1/−2) lies 3.75 eV above the valence-band top and 2.48 eV below the conduction-band bottom.", "Counting from the valence-band top, the study from r²SCAN's energies, in the same gap, has (+4/+3) at 2.55 eV; (+3/+2) at 3.01 eV; (+2/−1) at 3.04 eV; (−1/−2) at 3.75 eV. Not all of that study's levels are settled.", "At a charge of −2, it has 1 Si at 1.75 Å and 3 La at 2.37 to 2.44 Å, where O had 1 Si at 1.65 Å and 3 La at 2.46 to 2.58 Å. At a charge of −1, with one unpaired electron and 62% of the atoms' spin on one C, it has 1 Si at 1.79 Å and 3 La at 2.46 to 2.60 Å, where O had 1 Si at 1.65 Å and 3 La at 2.46 to 2.58 Å. At a charge of +2, it has 2 O at 1.45 to 1.50 Å and 1 La at 2.55 Å, where O had 1 Si at 1.65 Å and 2 La at 2.46 to 2.51 Å, and lies 0.9 Å off the site, and 2 O atoms have moved 0.8 to 1.0 Å towards the defect's site. At a charge of +3, with one unpaired electron and 45% of the atoms' spin on one C, it has 2 O at 1.36 to 1.41 Å, where O had 1 Si at 1.65 Å and 2 La at 2.46 to 2.51 Å, and lies 0.9 Å off the site, and 2 O atoms have moved 0.9 to 1.1 Å towards the defect's site. At a charge of +4, it has 2 O at 1.29 to 1.32 Å, where O had 1 Si at 1.65 Å and 2 La at 2.46 to 2.51 Å, and lies 0.9 Å off the site, and 2 O atoms have moved 1.0 to 1.2 Å towards the defect's site.", "At a charge of +4, HSE06 leaves a force of 0.9 eV/Å, net of any in the perfect cell, on an atom, so that state might gain up to some tenths of an eV by relaxing.", "Much of the conduction-band bottom lies on La, whose 4f levels r²SCAN misplaces, so the defect's levels are less sure than usual.", "No charge more positive than +4 was calculated, though it may reach one, so a level may be missing. Only the nearest neighbours are listed, so longer bonds may be left out.", "HSE06 often makes so wide a gap too narrow, by a few tenths of an eV or, in the widest, by over 2 eV, so levels may lie further from one edge or both than is given, and one just inside the true gap may be missed.", "The remaining notes are on the crystal's structure and ground state.", "Learned potentials relaxed some other structures of this formula and put them higher, and DFT didn't calculate them, so one may still be lower."]}, "run_times": {"this_property": ["Our DFT code, r²SCAN single point (32 atoms, 24 k-points): 11 s on 4 vCPUs (AMD EPYC).", "Our DFT code, HSE06 single point with band energies (32 atoms, 12 k-points, bands at 4 k-points): 3.3 min on 16 vCPUs (AMD EPYC).", "Our DFT code, r²SCAN single point with band energies (32 atoms, 54 k-points, bands at 4 k-points): 13 s on 16 vCPUs (Intel Xeon).", "Our DFT code, r²SCAN DFPT Γ-point phonons, permittivity and Born charges with their ground state (32 atoms, 24 k-points, further k-points of its own for the field's response): 65 s on 16 vCPUs (AMD EPYC).", "pydefect, finite-size charge corrections, 31 runs: 2 to 3 s each on 4 vCPUs, summing to 74 s.", "Its runs, timed or not, include those on the perfect crystal, and the semilocal search for the defect's structures."]}}